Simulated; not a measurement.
{"material": "amorphous Si₆₈Ge₃₂ oxide", "family": "silicate glasses and oxynitrides", "design": {"base": "Si", "second": "Ge", "second_percent": 32, "third": null, "third_percent": 0, "fourth": null, "fourth_percent": 0, "nitrogen": 0}, "nominal_atomic_percent": {"Ge": 10.67, "O": 66.67, "Si": 22.67}, "method": "One cell of this glass, which learned potentials quenched from the melt and DFT then relaxed. One cell's values scatter about the glass's. Springs kept the hot anions from pairing. So fast a quench leaves more disorder than a real glass has, and the composition may really crystallise or unmix. VASP then calculated the cells in r²SCAN+rVV10 at one k-point, without spin. A cell counts as relaxed if no force is over 0.15 eV/Å. A learned potential proposes how the ions follow a strain or a field, and directions in which it slides are pinned. That can leave one cell's modulus a fifth too high. The moduli are Voigt's averages, an upper bound. Neighbours are counted within 1.32 times the cation's usual distance to its three nearest anions, and their means are over the cations. The mean bond length averages each kind of bond's median. The formation energy is from the elements' crystals and molecules, whose runs had their own cutoff and k-meshes, with no correction. The electrons' responses are plain r²SCAN's. The spectrum is of independent electrons on a finer mesh, with the empty bands raised by HSE06's shift. Tauc's line is fitted where α is 30,000 to 200,000 per cm, and no gap is given where it ends well below the cells' lowest transitions. The index is at 633 nm, from ε∞ in a finite field, with that spectrum's dispersion.", "check_against_measurements": {"summary": "Against measurements on dense films and bulk glasses of oxides and oxynitrides, this method's mean error, and its root-mean-square error in a change, were: density 1% low and 5% (45 cases); Young's modulus 18% low and 21% (29 cases); index 1% high and 3% (34 cases); dielectric constant κ 3% low and 37% (76 cases); Tauc gap 13% low and 23% (31 cases, and 1 with no value). Over amorphous materials of all sorts, they were 1% high and 2% for 50 bond lengths, and 1% high and 13% for 53 coordination numbers. No formation energy or thermal conductivity was compared.", "properties": {"density": {"bar": "met", "least_change_taken_as_resolved": "12%"}, "Young's modulus": {"bar": "missed, with an error in a change of 21% (23% among films), against a bar of 11% and 64% for predicting no change", "least_change_taken_as_resolved": "26%"}, "refractive index": {"bar": "missed, with an error in a change of 4.1% among films, against a bar of 3.5% and 19% for predicting no change", "least_change_taken_as_resolved": "7%"}, "dielectric constant κ": {"bar": "missed, with an error in a change of 37% (45% among films), against a bar of 15% and 90% for predicting no change", "least_change_taken_as_resolved": "57%"}, "Tauc gap": {"bar": "missed, with an error in a change of 23%, against a bar of 9% and 39% for predicting no change", "least_change_taken_as_resolved": "26%"}, "mean bond length": {"bar": "missed, with an error in a change of 2.7% among films, against a bar of 2% and 22% for predicting no change", "least_change_taken_as_resolved": "4%"}, "mean coordination number": {"bar": "missed, with an error in a change of 13% (15% among films), against a bar of 10% and 69% for predicting no change", "least_change_taken_as_resolved": "17%"}}}, "atoms_in_the_cell": {"Ge": 11, "O": 68, "Si": 23}, "density_g_per_cm3": 2.597, "youngs_modulus_gpa": 60.526, "mean_coordination": 4.088, "mean_bond_length_angstrom": 1.665, "formation_energy_ev_per_atom": -2.538, "static_dielectric_constant": 4.145, "refractive_index": 1.492, "tauc_gap_ev": 5.931, "bulk_modulus_gpa": 33.253, "shear_modulus_gpa": 25.29, "electronic_dielectric_constant": 2.199, "hse06_gap_between_levels_at_gamma_ev": 5.909, "failures": [], "structure_from_the_learned_potential": {"cubic_cell_side_angstrom": 11.809, "positions_angstrom": {"Ge": [[7.754, 0.718, 3.847], [9.607, 4.122, 11.029], [3.511, 8.222, 10.996], [8.235, 10.011, 5.566], [10.332, 8.51, 7.086], [5.306, 3.058, 10.077], [1.884, 3.711, 5.008], [1.008, 7.446, 5.894], [0.241, 1.579, 6.762], [8.077, 6.249, 2.611], [3.036, 5.52, 6.942]], "O": [[7.337, 1.321, 5.44], [4.039, 1.633, 6.812], [0.869, 11.486, 10.342], [0.864, 2.241, 10.805], [8.516, 1.9, 2.817], [1.986, 9.101, 10.958], [11.569, 7.284, 7.126], [2.127, 4.547, 11.025], [11.061, 5.47, 2.586], [8.191, 10.874, 7.086], [6.435, 6.91, 2.361], [1.258, 9.247, 5.767], [8.637, 3.52, 5.133], [7.917, 4.534, 2.827], [2.567, 7.474, 7.037], [1.175, 3.033, 6.458], [3.241, 6.786, 10.054], [8.92, 6.612, 1.143], [9.418, 8.161, 8.51], [4.911, 8.76, 7.764], [0.64, 3.523, 1.252], [8.957, 8.242, 10.998], [2.291, 2.168, 4.158], [10.604, 2.104, 5.912], [10.968, 3.032, 3.499], [6.688, 6.906, 11.545], [9.169, 6.747, 3.873], [4.595, 2.732, 11.615], [6.395, 0.244, 2.867], [5.068, 1.635, 9.14], [1.411, 4.491, 3.533], [5.045, 9.744, 3.001], [2.365, 4.919, 8.418], [6.773, 9.144, 5.132], [4.314, 7.661, 0.665], [3.561, 4.012, 5.814], [1.485, 9.934, 8.374], [10.736, 4.937, 5.166], [3.789, 0.465, 2.748], [8.76, 5.573, 10.561], [9.514, 2.852, 9.843], [1.019, 0.033, 6.388], [4.952, 11.079, 4.949], [2.466, 1.291, 8.929], [8.224, 2.839, 7.576], [5.073, 5.133, 0.948], [4.865, 2.218, 4.375], [4.65, 6.248, 6.862], [4.579, 9.39, 10.288], [11.808, 7.265, 4.427], [6.493, 2.922, 1.473], [11.009, 10.134, 7.201], [9.119, 10.5, 9.623], [1.732, 5.629, 5.752], [11.295, 4.549, 11.0], [6.559, 10.38, 9.044], [8.685, 11.093, 4.251], [7.877, 0.826, 9.111], [11.724, 1.412, 8.472], [9.066, 3.411, 0.731], [4.288, 8.382, 5.234], [3.874, 3.12, 2.196], [4.547, 4.561, 9.665], [4.156, 11.181, 8.273], [7.024, 3.228, 9.981], [6.094, 3.415, 6.31], [9.315, 8.654, 5.693], [11.338, 9.193, 10.118]], "Si": [[0.793, 3.711, 11.459], [0.794, 10.302, 6.916], [5.037, 9.952, 8.852], [4.163, 7.809, 6.736], [8.32, 6.845, 11.472], [10.247, 3.384, 4.944], [0.981, 9.908, 9.94], [3.64, 1.984, 3.316], [7.953, 11.092, 8.676], [8.145, 2.402, 9.118], [8.016, 3.187, 1.942], [1.016, 1.137, 9.648], [4.69, 2.764, 5.874], [3.06, 5.194, 9.869], [5.03, 3.522, 1.145], [7.593, 2.777, 6.11], [5.283, 9.486, 4.625], [5.605, 6.681, 0.939], [5.003, 11.369, 3.31], [9.748, 9.032, 9.845], [0.105, 4.085, 2.657], [10.699, 6.155, 4.039], [3.895, 0.958, 8.277]]}}, "structure_relaxed_by_dft": {"cubic_cell_side_angstrom": 11.744, "positions_angstrom": {"Ge": [[7.703, 0.681, 3.775], [9.569, 4.16, 10.949], [3.489, 8.215, 10.966], [8.215, 9.976, 5.564], [10.283, 8.436, 7.1], [5.308, 3.154, 9.964], [1.852, 3.692, 4.968], [1.006, 7.356, 5.889], [0.225, 1.532, 6.698], [7.987, 6.192, 2.63], [3.053, 5.442, 6.917]], "O": [[7.256, 1.265, 5.375], [3.965, 1.52, 6.645], [0.855, 11.462, 10.3], [0.875, 2.299, 10.69], [8.477, 1.858, 2.75], [2.0, 9.133, 10.961], [11.507, 7.197, 7.136], [2.158, 4.58, 11.012], [10.945, 5.416, 2.581], [8.218, 10.889, 7.062], [6.349, 6.862, 2.397], [1.281, 9.15, 5.758], [8.562, 3.458, 5.061], [7.813, 4.475, 2.799], [2.563, 7.373, 7.049], [1.126, 3.007, 6.406], [3.147, 6.839, 9.952], [8.843, 6.573, 1.173], [9.348, 8.128, 8.522], [4.871, 8.72, 7.763], [0.626, 3.493, 1.228], [8.894, 8.268, 11.01], [2.24, 2.142, 4.107], [10.506, 2.016, 5.852], [10.916, 2.976, 3.468], [6.627, 6.9, 11.512], [9.067, 6.672, 3.911], [4.565, 2.701, 11.457], [6.338, 0.205, 2.807], [5.039, 1.853, 8.878], [1.398, 4.487, 3.492], [5.031, 9.633, 2.991], [2.421, 4.808, 8.402], [6.726, 9.123, 5.19], [4.239, 7.588, 0.692], [3.538, 3.957, 5.773], [1.528, 9.886, 8.357], [10.667, 4.863, 5.158], [3.725, 0.412, 2.685], [8.718, 5.613, 10.494], [9.508, 2.889, 9.756], [1.039, 0.006, 6.336], [4.882, 11.012, 4.907], [2.451, 1.296, 8.837], [8.186, 2.788, 7.508], [5.051, 5.076, 0.935], [4.823, 2.207, 4.26], [4.667, 6.183, 6.848], [4.607, 9.355, 10.292], [11.72, 7.193, 4.433], [6.434, 2.848, 1.416], [10.978, 10.056, 7.206], [9.143, 10.501, 9.599], [1.722, 5.561, 5.742], [11.255, 4.609, 10.941], [6.602, 10.275, 9.0], [8.652, 11.006, 4.203], [7.816, 0.85, 9.125], [11.63, 1.38, 8.406], [9.014, 3.417, 0.697], [4.258, 8.308, 5.237], [3.79, 3.052, 2.093], [4.611, 4.723, 9.707], [4.22, 11.172, 8.309], [7.031, 3.284, 9.918], [6.035, 3.352, 6.257], [9.275, 8.601, 5.695], [11.307, 9.126, 10.089]], "Si": [[0.808, 3.745, 11.385], [0.825, 10.22, 6.895], [5.061, 9.904, 8.849], [4.154, 7.74, 6.745], [8.258, 6.854, 11.439], [10.174, 3.315, 4.902], [0.992, 9.884, 9.917], [3.571, 1.939, 3.235], [7.96, 11.064, 8.657], [8.128, 2.418, 9.066], [7.952, 3.146, 1.89], [1.006, 1.158, 9.572], [4.647, 2.692, 5.78], [3.068, 5.232, 9.842], [4.977, 3.463, 1.083], [7.531, 2.717, 6.053], [5.246, 9.418, 4.625], [5.545, 6.633, 0.963], [4.947, 11.267, 3.26], [9.71, 9.012, 9.843], [0.091, 4.054, 2.628], [10.602, 6.094, 4.045], [3.879, 0.991, 8.174]]}}, "run_times": ["melt and quench on the learned potential PET-MAD-S 1.6 (with VASP's single points, to correct its pressure), 5 runs (102 atoms): 5,595 to 11,861 s each on 4 vCPUs (AMD EPYC).", "r²SCAN+rVV10 relaxation in VASP, 6 runs (99 to 102 atoms): 552 to 1,720 s each on 16 vCPUs (AMD EPYC, Intel Xeon).", "r²SCAN response to a field in VASP, 4 runs (99 to 102 atoms): 1,088 to 2,840 s each on 16 vCPUs (AMD EPYC, Intel Xeon).", "r²SCAN response to a field in VASP (again, by damped steps, as the Born charges had missed their sum rule), 3 runs (99 to 102 atoms): 1,404 to 6,089 s each on 16 vCPUs (AMD EPYC, Intel Xeon).", "r²SCAN+rVV10 force constants in VASP, 4 runs (99 to 102 atoms): 1,093 to 2,295 s each on 16 vCPUs (AMD EPYC, Intel Xeon).", "r²SCAN+rVV10 elastic constants in VASP, 6 runs (99 to 102 atoms): 1,538 to 4,290 s each on 16 vCPUs (AMD EPYC, Intel Xeon).", "HSE06 levels in VASP, 4 runs (99 to 102 atoms): 251 to 261 s each on 16 vCPUs (AMD EPYC).", "r²SCAN optical spectrum in VASP, 4 runs (99 to 102 atoms): 524 to 678 s each on 16 vCPUs (AMD EPYC, Intel Xeon).", "melt and quench on the learned potential PET-MAD-S 1.6 (99 atoms): 3,506 s on 4 vCPUs (Intel Xeon)."]}